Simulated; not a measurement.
{"formula": "C12H15N3O", "space_group": "P-1", "property": "effective masses", "method": {"name": "r²SCAN+rVV10 without spin–orbit coupling or phonons, as the bare bands' conductivity masses, averaged over each edge's carriers at 300 K", "program": "The DFT code and BoltzTraP2 26.3.1"}, "notes": ["A carrier's mass is the harmonic mean over directions.", "The distance to the next band is the least at one k-point, among the states within 0.1 eV of the edge.", "A density-of-states mass gives the effective density of states at 300 K, and can lie under the conductivity mass where a band isn't parabolic.", "Values are capped at 50 mₑ. A heavier mass is only rough, and the interpolation's noise can make it far too light.", "Coordinates of k are in the reciprocal axes of the conventional cell.", "The remaining notes are on the crystal's structure and ground state.", "In a crystal of molecules, the gap in r²SCAN+rVV10 was typically 35 to 45% narrower than by G₀W₀ in our tests."], "values": {"electron_mass_mₑ": 7.5, "electron_masses_by_direction_mₑ": {"at 3° from b": 3.4, "at 11° from the normal to the bc plane": 14, "at 12° from c": 30}, "electron_density_of_states_mass_mₑ": 6.3, "effective_density_of_conduction_states_at_300_K_per_cm3": 4e+20, "conduction_bottom_at": "zone-boundary point k = (0.5, −0.5, 0.5)", "distance_to_the_next_conduction_band_eV": 0.15, "hole_mass_mₑ": 4.5, "hole_masses_by_direction_mₑ": {"at 12° from the normal to the ac plane": 2.3, "at 10° from a": 4.5, "normal to the ab plane": "over 50"}, "hole_density_of_states_mass_mₑ": 3.8, "effective_density_of_valence_states_at_300_K_per_cm3": 1.9e+20, "valence_top_at": "zone-boundary point k = (0, 0.5, 0)", "distance_to_the_next_valence_band_eV": 0.23}, "structure": {"cell": {"a": 5.931, "b": 6.56, "c": 14.028, "alpha": 96.96, "beta": 90.91, "gamma": 100.57}, "sites": [["C", "2i", -0.0138, 0.2232, 0.1229], ["C", "2i", 0.0561, 0.8658, 0.7927], ["C", "2i", 0.0508, 0.9129, 0.3318], ["C", "2i", 0.0761, 0.7967, 0.5652], ["C", "2i", 0.0785, 0.3141, 0.6921], ["C", "2i", 0.0967, 0.0209, 0.2427], ["C", "2i", 0.1826, 0.2043, 0.0716], ["C", "2i", 0.2262, 0.3049, 0.9815], ["C", "2i", 0.2928, 0.0007, 0.1919], ["C", "2i", 0.3214, 0.2922, 0.6721], ["C", "2i", 0.3356, 0.0923, 0.108], ["C", "2i", 0.5214, 0.4589, 0.7023], ["H", "2i", 0.0255, 0.4181, 0.6439], ["H", "2i", 0.0563, 0.3811, 0.7656], ["H", "2i", 0.1357, 0.6902, 0.9037], ["H", "2i", 0.0733, 0.2684, 0.9335], ["H", "2i", 0.2094, 0.8459, 0.7541], ["H", "2i", 0.2115, 0.9236, 0.3726], ["H", "2i", 0.224, 0.5694, 0.4956], ["H", "2i", 0.2708, 0.4752, 0.9982], ["H", "2i", 0.367, 0.2522, 0.9424], ["H", "2i", 0.3205, 0.5817, 0.3253], ["H", "2i", 0.4143, 0.8089, 0.5313], ["H", "2i", 0.4152, 0.9156, 0.2193], ["H", "2i", 0.4924, 0.0785, 0.071], ["H", "2i", 0.5, 0.6047, 0.6761], ["H", "2i", 0.4618, 0.5087, 0.2191], ["O", "2i", 0.1234, 0.305, 0.4388], ["N", "2i", 0.1165, 0.9997, 0.6076], ["N", "2i", 0.2571, 0.7185, 0.5305], ["N", "2i", 0.3364, 0.1167, 0.6231]], "relaxed_in": "r²SCAN+rVV10", "starting_structure": "a measured one from the Crystallography Open Database"}, "ground_state": {"method": "r²SCAN+rVV10", "program": "dft", "energy_above_hull_meV_per_atom": 154, "magnetic_order": "none"}, "notes_on_the_results": {"notes": ["Holes, whose edge lies at the zone-boundary point k = (0, 0.5, 0): 2.30 mₑ at 12° from the normal to the ac plane, 4.50 at 10° from a and 76 normal to the ab plane, with a harmonic mean of 4.48. Their density-of-states mass, with all bands and valleys, is 3.84 mₑ. At the edge's own wavevector, the next band lies 0.30 eV lower. Among the states within 0.1 eV of the edge, that vertical distance falls to about 0.23 eV.", "The remaining notes are on the crystal's structure and ground state.", "Its volume ends 8% smaller than in the measured structure from which it began. The calculation leaves out thermal and zero-point expansion."], "on_the_method": {"known_error": "We have no test on crystals of molecules or on bands as narrow as its electrons' and holes', whose masses depend strongly on the functional, and whose real carriers often hop as small polarons."}}, "run_times": {"this_property": ["r²SCAN+rVV10 single point with band energies, 4 runs (62 atoms, 18 k-points): from 16 s (bands at 62 k-points) to 57 s (bands at 320 k-points) on 16 vCPUs (AMD EPYC), summing to 3.0 min.", "BoltzTraP2, band interpolation and Boltzmann transport (62 atoms, 6 bands, 316 irreducible k-points): 4 s on 4 vCPUs (AMD EPYC).", "Together these used 49 vCPU-minutes."]}}